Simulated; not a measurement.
{"conductor": "NiSi2 (fluorite)", "boundary": "Σ3 (11-1)/(-1-15)[1-10] asymmetric tilt boundary", "disorientation_deg": 60.0, "series": ["The resistance of grain boundaries in NiSi2 (fluorite): the misorientation of the (111) twin, on other planes through [1-10]", "The resistance of the Σ3 (11-1)/(-1-15)[1-10] asymmetric tilt boundary in cubic conductors"], "method": "Landauer transmission at zero bias between two semi-infinite perfect crystals, from plane-wave PAW DFT in our DFT code, in r²SCAN, PBEsol and LAK (the meta-GGA of Lebeda, Aschebrock and Kümmel), all on one structure. The junction's potential comes from a slab of 171 atoms, with about 15 Å or more of each crystal, k-points that span 38 Å or more, a Gaussian smearing of 0.1 eV and no search for lower electronic states. The program then solved that slab again with Fermi–Dirac occupations at 300 K, on k-points that it chose for an error of 1% in the resistance (253 inequivalent ones in r²SCAN, where the table of runs counts the first run's). Each crystal's potential comes from a bulk run of its own. The plane waves fade out smoothly around 480 eV in r²SCAN, 360 eV in PBEsol and 570 eV in LAK. The conductance per area, G, is averaged over the electrons' energies at 300 K, with the atoms at rest, and is summed over 759 inequivalent k-points in r²SCAN, which the program refined. With G₁ and G₂ the perfect crystals' ballistic conductances, the specific resistance is 1/G − (1/G₁ + 1/G₂)/2, a formula that takes the arriving electrons' directions to be randomised. 1 fΩ m² is 10⁻¹⁵ Ω m².", "structure_found_by": "The clean boundary is flat, ordered and at 0 K. 884 trials on interatomic potentials, ranked by the learned potential PET-MAD, proposed its forms, at the crystal's own composition. r²SCAN relaxed the best in a periodic bicrystal, whose boundaries are about 16 Å apart, and this is the lowest that ended soundly, or the simplest that ties with it. It was then set between two perfect crystals at r²SCAN's lattice, which were held at the offset of that bicrystal's grains, and r²SCAN relaxed the 28 Å between them again, in a slab with about 7 Å or more of each.", "tests": "On 15 ordered grain boundaries in 11 conductors, 25 Å of each crystal in the slab changed the resistance by at most 0.5%. Relaxing a region about 10 Å thicker around each of those boundaries changed its resistance by at most 2%. As a second code, SIESTA with TBtrans repeated 200 of our smaller ordered boundaries in PBEsol, on the same structures and by the same formula. Of those, 95 had a guest, and 183 were drawn at random. It gave no result on 2 more. Our DFT code's whole resistance differed from SIESTA's by a median 1.3%, and by at most 20%.", "lab_check": "We found no usable measurement of the resistance of a boundary or fault in such a compound. On elemental metals' clean boundaries this method missed its lab check, as in earlier studies, since real polycrystals resisted up to several times as much.", "results": {"r²SCAN": {"specific_resistance_fOhm_m2": 3.09, "conductance_per_fOhm_m2": 0.2033, "perfect_crystal's_ballistic_conductance_per_fOhm_m2": {"lower grain": 0.573, "upper grain": 0.526}, "percent_of_channels_reflected": {"lower grain": 64.5, "upper grain": 61.3}, "percent_that_must_reflect_for_want_of_a_channel_at_the_same_wavevector_of_this_cell": {"lower grain": 19.0, "upper grain": 11.0}, "program's_estimate_of_the_k_sum's_error_in_the_conductance_percent": 0.7}, "PBEsol": {"specific_resistance_fOhm_m2": 2.57, "conductance_per_fOhm_m2": 0.234, "perfect_crystal's_ballistic_conductance_per_fOhm_m2": {"lower grain": 0.613, "upper grain": 0.563}, "percent_of_channels_reflected": {"lower grain": 61.8, "upper grain": 58.4}, "percent_that_must_reflect_for_want_of_a_channel_at_the_same_wavevector_of_this_cell": {"lower grain": 17.0, "upper grain": 10.0}, "program's_estimate_of_the_k_sum's_error_in_the_conductance_percent": 0.6}, "LAK": {"specific_resistance_fOhm_m2": 3.58, "conductance_per_fOhm_m2": 0.1826, "perfect_crystal's_ballistic_conductance_per_fOhm_m2": {"lower grain": 0.551, "upper grain": 0.506}, "percent_of_channels_reflected": {"lower grain": 66.8, "upper grain": 63.9}, "percent_that_must_reflect_for_want_of_a_channel_at_the_same_wavevector_of_this_cell": {"lower grain": 19.0, "upper grain": 12.0}, "program's_estimate_of_the_k_sum's_error_in_the_conductance_percent": 0.7}}, "range_across_methods_as_percent_of_their_mean": 32.8, "resistivity_that_one_such_boundary_across_a_line_every_10_nm_would_add_uOhm_cm": {"r²SCAN": 30.9, "PBEsol": 25.7, "LAK": 35.8}, "copper_calculated_likewise": {"boundary": "Σ5 (210)[001] symmetric tilt boundary", "specific_resistance_fOhm_m2": {"r²SCAN": 0.142, "PBEsol": 0.14, "LAK": 0.146}, "this_boundary's_over_that": {"r²SCAN": 22, "PBEsol": 18, "LAK": 25}}, "the_boundary": {"about": "In r²SCAN, for the clean boundary in the periodic bicrystal. A bond joins unlike atoms within 2.92 Å. An atom is disturbed if its neighbours lie, as a root mean square, over a tenth of the shortest bond from their places in either grain.", "lattice_constants_A": [5.386, 5.386, 5.386], "energy_J_m2": 0.594, "excess_volume_A3_per_A2": 0.1, "repeat's_area_A2": 37.7, "the_boundary's_plane_is": "no mirror or glide plane", "disturbed_atoms_per_nm2": 47.8, "net_bonds_missing_per_nm2": 8.0, "shortest_distances_A": {"bicrystal": {"Ni–Ni": 2.51, "Ni–Si": 2.23, "Si–Si": 2.36}, "bulk": {"Ni–Ni": 3.81, "Ni–Si": 2.33, "Si–Si": 2.69}}}, "its_electrons": {"method": "r²SCAN", "percent_reflected_at_0.15_eV_below_the_Fermi_level_at_it_and_0.15_eV_above": [65, 63, 60], "least_and_most_Bader_charge_e": {"between_the_crystals": {"Si": [0.25, 0.63], "Ni": [-1.04, -0.74]}, "in_the_lower_crystal": {"Si": 0.49, "Ni": -0.99}}}, "structure": {"repeat_in_the_plane_A": [[3.8085, 0.0, 0.0], [1.9043, 9.8949, 0.0]], "lower_crystal": {"fills_the_heights_below_A": 1.142, "vectors_A": [[-1.9043, -3.2983, 0.0], [1.9043, -3.2983, 0.0], [0.0, -2.1989, 3.1097]], "atoms_A": [["Ni", 3.809, 7.696, 5.806], ["Si", 3.809, 5.497, 6.584], ["Si", 3.809, 1.099, 8.139]]}, "atoms_between_A": [["Si", 3.809, 5.498, 1.918], ["Si", 1.904, 2.198, 1.918], ["Si", 1.904, 8.796, 1.918], ["Ni", 1.904, 0.0, 2.701], ["Ni", 1.904, 6.598, 2.697], ["Ni", 3.809, 3.297, 2.696], ["Si", 3.809, 7.696, 3.475], ["Si", 1.904, 4.399, 3.464], ["Si", 3.809, 1.1, 3.47], ["Si", 3.809, 3.301, 5.025], ["Si", 1.904, 0.001, 5.033], ["Si", 1.904, 6.602, 5.028], ["Ni", 3.809, 7.697, 5.814], ["Ni", 1.904, 4.403, 5.793], ["Ni", 3.809, 1.103, 5.803], ["Si", 3.809, 5.494, 6.575], ["Si", 1.904, 2.206, 6.568], ["Si", 1.904, 8.8, 6.581], ["Si", 1.904, 4.401, 8.126], ["Si", 3.809, 1.105, 8.134], ["Si", 3.809, 7.691, 8.146], ["Ni", 1.904, 2.212, 8.892], ["Ni", 1.904, 8.801, 8.912], ["Ni", 3.809, 5.483, 8.908], ["Si", 1.904, 6.586, 9.671], ["Si", 1.904, 0.02, 9.679], ["Si", 3.809, 3.289, 9.706], ["Si", 1.904, 2.211, 11.236], ["Si", 1.904, 8.791, 11.241], ["Si", 3.809, 5.455, 11.253], ["Ni", 1.904, 6.569, 11.976], ["Ni", 1.904, 0.023, 11.987], ["Ni", 3.809, 3.268, 12.04], ["Si", 3.809, 7.678, 12.727], ["Si", 1.904, 4.35, 12.848], ["Si", 3.809, 1.104, 12.913], ["Si", 3.809, 9.861, 14.273], ["Si", 1.904, 6.561, 14.317], ["Si", 3.809, 3.202, 14.483], ["Ni", 3.809, 7.654, 14.962], ["Ni", 1.904, 4.414, 15.11], ["Ni", 3.809, 0.957, 15.289], ["Si", 3.809, 5.483, 15.776], ["Si", 1.904, 8.606, 16.002], ["Si", 1.904, 0.578, 16.683], ["Si", 3.809, 2.381, 17.167], ["Ni", 3.809, 8.263, 17.396], ["Si", 1.904, 4.063, 17.414], ["Si", 3.809, 6.016, 18.075], ["Ni", 1.904, 1.932, 18.497], ["Si", 1.904, 7.785, 18.588], ["Si", 3.809, 9.62, 19.194], ["Ni", 1.904, 5.525, 19.295], ["Si", 3.809, 1.536, 19.709], ["Si", 1.904, 3.39, 20.231], ["Ni", 1.904, 9.21, 20.457], ["Si", 3.809, 5.168, 20.629], ["Si", 1.904, 6.996, 21.149], ["Ni", 3.809, 3.008, 21.524], ["Si", 3.809, 8.845, 21.738], ["Si", 3.809, 0.794, 22.258], ["Ni", 3.809, 6.628, 22.45], ["Si", 1.904, 2.637, 22.787], ["Si", 3.809, 4.464, 23.314], ["Ni", 1.904, 0.431, 23.545], ["Si", 1.904, 6.278, 23.767], ["Si", 3.809, 8.109, 24.284], ["Ni", 1.904, 4.098, 24.603], ["Si", 3.809, 0.058, 24.835], ["Si", 1.904, 1.892, 25.361], ["Ni", 1.904, 7.743, 25.584], ["Si", 3.809, 3.726, 25.883], ["Si", 1.904, 5.561, 26.404], ["Ni", 3.809, 1.522, 26.654], ["Si", 3.809, 7.382, 26.896], ["Si", 1.904, 9.212, 27.411], ["Ni", 3.809, 5.187, 27.698], ["Si", 1.904, 1.157, 27.944], ["Si", 3.809, 2.989, 28.465], ["Ni", 3.809, 8.849, 28.71], ["Si", 1.904, 4.827, 28.988], ["Si", 3.809, 6.656, 29.508]], "upper_crystal": {"fills_the_heights_above_A": 29.619, "vectors_A": [[3.8085, 0.0, 0.0], [1.9043, 9.8949, 0.0], [0.0, 3.6648, 1.0366]], "atoms_A": [["Ni", 3.809, 10.327, 23.53], ["Si", 3.809, 8.128, 24.307], ["Si", 3.809, 3.731, 25.862]]}}, "run_times": ["r²SCAN relaxation between two leads, in our DFT code (123 atoms): 15 s on one H200.", "r²SCAN transmission in our DFT code (171 atoms): 424 s on one H200.", "PBEsol transmission in our DFT code (171 atoms): 305 s on one H200.", "LAK transmission in our DFT code (171 atoms): 683 s on one H200."]}